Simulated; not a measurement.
{"formula": "Ti5VSb2", "space_group": "P-4m2", "property": "Bader charges", "method": {"name": "r²SCAN, with Bader's analysis of the density", "program": "our DFT code", "known_error": "In our tests on over 100 crystals, our DFT code's and VASP's mean charges of an element differed by 0.01 e in the median, and by about 0.3 e at most, in perchlorates, where our DFT code's match a calculation with all the electrons."}, "notes": ["Sites are numbered by element in the order of the structure's list, and are given only where an element's atoms differ by 0.05 e or more.", "A Bader charge is not an oxidation state: in a salt it's usually smaller, and in an alloy it also counts how the atoms share the space.", "Our own script averages the atoms' charges, and gives any maximum of the density on a bond between two like atoms of a non-metal or metalloid to those atoms.", "Electrons between the atoms, as in an electride, count as an atom's unless the density has a maximum there.", "The values leave out spin–orbit coupling.", "The remaining notes are on the crystal's structure and ground state.", "r²SCAN can give a metal moments that are too large, or that the real one lacks, and can choose the wrong order."], "structure": {"cell": {"a": 5.15, "c": 5.22}, "sites": [["Ti", "1a", 0, 0, 0], ["Ti", "4k", 0.248, 0.5, 0.2492], ["V", "1d", 0, 0, 0.5], ["Sb", "2g", 0, 0.5, 0.7495]], "relaxed_in": "r²SCAN", "starting_structure": "a calculated one from the Open Quantum Materials Database"}, "values": {"mean_charges_e": {"Ti": 0.69, "V": 0.04, "Sb": -1.76}, "charges_of_unlike_sites_e": {"Ti1": 0.8, "Ti2": 0.67}, "mean_basin_volumes_Å3": {"Ti": 13.4, "V": 15.9, "Sb": 27.8}}, "ground_state": {"method": "r²SCAN", "program": "our DFT code", "energy_above_hull_meV_per_atom": 26, "magnetic_order": "antiferromagnetic"}, "run_times": {"this_property": ["Our DFT code, r²SCAN single point with Bader charges (16 atoms, 300 k-points, spin-polarised): 75 s on 16 vCPUs (AMD EPYC)."]}}